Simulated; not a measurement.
{"film": "amorphous In–Ga oxide (In:Ga = 1:1)", "defect": "an oxygen vacancy", "method": "Plane-wave PAW DFT in VASP 6.6.1, with the potentials In_d, Ga_d_GW, Zn, O and H, at 450 eV, in a periodic amorphous cell of about 72 metal atoms, made self-consistent at the one k-point (¼, ¼, ¼). Each run begins with a rough one in PBEsol, which in a charged cell gives a BRMIX warning, as it starts from neutral atoms. Every run is a single point at a structure that r²SCAN relaxed in our DFT code, in a cell that a learned potential had quenched. A defect's structure is a minimum from a search about one site. It needn't be the lowest there, nor its charge the stable one. The cell has one defect for about 100 O, and a uniform background cancels any charge. Its O are matched to the perfect film's by the least movement, which also names any vacant site, and a distance from the defect is from the nearest of that site and its H. r²SCAN and LAK are meta-GGAs, and HSE06 is a screened hybrid. A shift is a core electron's binding energy, as XPS sees it, less its element's mean in the perfect cell. An initial-state shift has no hole, and is that of the depth of r²SCAN's 1s level, for the metals too. A shift with the hole comes from the cost in total energy of taking an electron from one atom's O 1s, In 3d, Ga 2p or Zn 2p shell and out of the cell, while the valence electrons relax, without spin, and the atoms and the other core electrons are held. That cost less the 1s level's depth is set against its mean over eight O, or two atoms of that metal, drawn at random from the perfect cell, and the difference is added to the initial-state shift. A defect's cell is aligned with the perfect one on the levels of the half of the atoms that lie furthest from the defect. The atoms described are any hydroxyl's O, the nearest metal to any H on metal and, where electrons are trapped, the nearby metal or pair of metals whose spheres gain most s electrons in r²SCAN. Beside an H, those must also match the metals that hold the electrons in our DFT code. If that leaves no O or no metal, the most changed one is added, which is that within 4 Å whose 1s level the defect moves most, up or down. In, Ga and Zn count as bonded to O within 2.65, 2.35 and 2.5 Å, and to H within 2.45, 2.2 and 2.25, and H to O within 1.3.", "film's_making": "The film is modelled by 8 cubic, periodic and stoichiometric cells of 180 atoms, with no surface and no hydrogen of their own. A learned potential cooled each from a melt, at 10 K/ps from 1,900 to 700 K, at no pressure. r²SCAN relaxed the cells to zero pressure, though a cube keeps a shear stress of about 1 GPa, and aged them: it put a vacancy (neutral, and +2) or a proton at each O, or a hydride beside each metal atom, relaxed, undid that and relaxed again, and kept any form that was over 0.04 eV lower with no O–O or metal–metal bond. A wider search can still find lower ones. A sputtered or ALD film isn't made so, and its structure may differ.", "known_errors": "An initial-state shift can have the wrong sign beside a defect: in our first 450 or so defects, r²SCAN's hole added 0.4 to 1.0 eV at a hydroxyl, and took 0.3 to 1.0 eV from a metal with trapped electrons, 0.2 ± 0.1 from a hydride's metal and 0.1 ± 0.2 from an O beside a vacancy. Beside a charged defect that was alone, with no free carriers, the shifts would be roughly 0.2 eV higher for each positive charge and lower for each negative one, which can be 100% of them, and that isn't added. The few drawn atoms leave the zero of the shifts with a hole unsure by about 0.04 eV, or 8% of a shift of 0.5 eV. In five defects' cells, a cutoff of 600 eV or four k-points moved r²SCAN's shifts by at most 0.01 eV, or 2% of their mean size. Between gases, such shifts were within about 5% of those of PySCF with all electrons, though each metal had only two or three gases. No larger cell was tried, and no second code has repeated a film.", "lab_check": "Against hydroxyls' measured O 1s shifts in eight crystalline hydroxides and oxyhydroxides, r²SCAN's were 14% (0.16 eV) off on average, mostly too small, which passes our bar of 25%. LAK's and HSE06's were 12% off. In amorphous InGaZnO₄, ZnGa₂O₄ and ZnAl₂O₄, seven separations of O 1s from a metal's line, less the same in that metal's own oxide, were 92% (0.23 eV) off in r²SCAN, which misses that bar, though the sources themselves scatter by 0.1 to 0.3 eV. The shifts of metal–metal bonds in GaSe and InSe had the right sign and were 33% too small, but are too few for a test. No shift at a vacancy or a hydride was checked.", "series": "XPS shifts: oxygen vacancies in amorphous In–Ga oxide (In:Ga = 1:1)", "cell": {"name": "cell 6, site 109", "atoms_with_no_defect": "In36 Ga36 O108", "side_Å": 13.23, "film's_density_g/cm³": 6.02}, "charge": "+2", "metals_about_the_vacant_site_in_the_perfect_film": "InGa2", "atoms_within_4_Å_of_the_defect_or_described_below,_by_their_numbers_in_this_cell,_xyz_in_Å": "the vacant site: 0.00 0.00 0.00; O 128: 1.82 -0.06 -1.28; O 120: -0.41 1.33 -1.75; In 12: -0.10 -0.77 -2.10; Ga 63: -1.50 1.54 1.17; O 173: -2.02 -0.17 1.55; Ga 48: 2.55 -1.16 -0.05; O 89: -1.70 -1.94 -1.17; In 31: 1.34 2.32 -0.99; O 162: -0.25 2.93 0.45; O 75: 1.77 -2.01 1.42; In 4: -2.97 -1.60 0.47; O 83: 1.23 0.05 3.23; O 74: -2.71 2.20 -0.05; O 169: -1.39 2.05 2.89; O 93: 3.65 -0.22 1.08; O 144: 0.84 -2.56 -2.72; O 166: -1.32 -0.11 -3.71; Ga 56: -1.43 1.89 -3.20; Ga 51: 2.80 -0.91 2.71", "about_this_form": ["The film doesn't go back once this defect is undone, so its changes include a lasting rearrangement."], "atoms": [{"line": "O 1s of atom 162", "is": "the most changed O within 4 Å", "neighbours_(and_how_many_O_each_metal_has)": "Ga at 1.96 Å (4 O), Ga at 2.00 Å (4 O), In at 2.15 Å (5 O), In at 2.23 Å (6 O)", "from_the_defect_Å": 2.98, "in_the_perfect_film": "Ga at 1.88 Å (4 O), In at 2.08 Å (5 O), In at 2.18 Å (5 O)", "moved_from_there_Å": 0.22, "initial-state_shift_in_r²SCAN_eV": 1.24, "of_which_the_change_from_the_perfect_film_eV": 0.96, "shift_with_the_hole_eV": {"r²SCAN": 1.06, "LAK": 1.03, "HSE06": 1.1}}, {"line": "Ga 2p of atom 63", "is": "the most changed metal within 4 Å", "neighbours": "O at 1.80, 1.83, 1.84 and 2.00 Å; nearest metal Ga at 2.77 Å", "from_the_defect_Å": 2.45, "in_the_perfect_film": "O at 1.85, 1.85, 1.89 and 1.90 Å; nearest metal Ga at 3.00 Å", "moved_from_there_Å": 0.68, "initial-state_shift_in_r²SCAN_eV": 0.43, "of_which_the_change_from_the_perfect_film_eV": 0.41, "shift_with_the_hole_eV": {"r²SCAN": 0.45, "LAK": 0.39, "HSE06": 0.51}}], "other_atoms_within_4_Å": {"columns": "the atom (and its neighbours), its distance from the defect in Å, its initial-state shift in r²SCAN, and the change in that from the perfect film, in eV", "rows": ["O 128 (In2Ga2) 2.23 0.24 0.34", "O 120 (In2Ga) 2.24 -0.28 0.24", "In 12 (6 O) 2.24 -0.12 -0.17", "O 173 (In2Ga) 2.55 0.01 0.28", "Ga 48 (4 O) 2.80 -0.16 -0.01", "O 89 (In3) 2.83 -0.14 0.29", "In 31 (6 O, was 5 O) 2.85 0.19 0.21", "O 75 (InGa2) 3.03 -0.31 0.17", "In 4 (5 O, was 4 O) 3.41 0.22 0.15", "O 83 (Ga3) 3.45 -0.42 0.07", "O 74 (InGa2) 3.49 0.37 0.07", "O 169 (InGa2) 3.81 -0.45 -0.02", "O 93 (Ga3) 3.81 -0.17 0.01", "O 144 (In2Ga) 3.83 -0.13 0.04", "O 166 (In2Ga2, was InGa2) 3.94 -0.07 -0.12", "Ga 56 (5 O, was 4 O) 3.98 0.21 0.08", "Ga 51 (6 O) 4.00 -0.26 0.02"]}, "initial-state_shifts_in_r²SCAN_of_the_cell's_107_O": {"mean_change_from_the_perfect_film_of_the_12_within_4_Å_eV": 0.2, "greatest_eV": {"here": 1.24, "at_the_same_sites_in_the_perfect_film": 1.14}, "number_over_+0.8_eV": {"here": 4, "at_the_same_sites_in_the_perfect_film": 1}}, "rough_addition_to_the_shifts_beside_the_defect_if_it_were_alone,_with_no_background_or_free_carriers,_as_a_point_charge_in_the_film's_calculated_static_permittivity_eV": 0.39, "mean_seconds_for_one_hole_on_16_vCPUs,_with_the_last_two_starting_from_r²SCAN's_orbitals": {"the start in PBEsol": 298, "r²SCAN": 448, "LAK": 542, "HSE06": 3061}, "run_times": ["r²SCAN ground state, with core levels and field gradients, in VASP, 2 runs (179 to 180 atoms): 664 to 976 s each on 16 vCPUs (AMD EPYC).", "single points with a core hole in r²SCAN, then LAK, then HSE06, in VASP, 2 runs (179 atoms): 3,438 to 5,266 s each on 16 vCPUs (AMD EPYC).", "LAK ground state, with core levels and field gradients, in VASP (179 atoms): 891 s on 16 vCPUs (AMD EPYC).", "HSE06 ground state, with core levels and field gradients, in VASP (179 atoms): 2,614 s on 16 vCPUs (AMD EPYC)."]}